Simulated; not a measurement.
{"formula": "Bi2Sb2Te3Se3", "space_group": "R3m", "property": "a calculation that gave no result", "of": {"calculation": "a switching path"}, "method": {"name": "a switching path, for the crystal as relaxed in r²SCAN+rVV10", "program": "The DFT code for the ground state"}, "notes": ["The remaining notes are on the crystal's structure and ground state.", "The ground state's two gaps alone don't show whether spin–orbit coupling has inverted the bands.", "Without spin–orbit coupling, the gap in r²SCAN+rVV10 of a compound of Pb, Bi or Po can be far wider than the real one, as it is in PbTe and Bi₂Te₃.", "With spin–orbit coupling a gap in r²SCAN+rVV10 is usually too narrow, unless the bands are inverted, so it needn't be nearer the real one than the gap without."], "structure": {"cell": {"a": 4.212, "c": 60.521}, "sites": [["Bi", "3a", 0, 0, 0], ["Bi", "3a", 0, 0, 0.4959], ["Sb", "3a", 0, 0, 0.1018], ["Sb", "3a", 0, 0, 0.6058], ["Te", "3a", 0, 0, 0.1924], ["Te", "3a", 0, 0, 0.4069], ["Te", "3a", 0, 0, 0.9106], ["Se", "3a", 0, 0, 0.3023], ["Se", "3a", 0, 0, 0.6919], ["Se", "3a", 0, 0, 0.7984]], "relaxed_in": "r²SCAN+rVV10", "starting_structure": "a calculated one from the Materials Project"}, "ground_state": {"method": "r²SCAN+rVV10", "program": "dft", "energy_above_hull_meV_per_atom": 2, "magnetic_order": "none"}, "notes_on_the_results": {"notes": ["The polarisation would be the change from a reference, a non-polar structure halfway to the reversed crystal, and each one that DFT was given couldn't be relaxed, or changed too far as it relaxed. The search found only far references, which take a large shear, or a shift of over 1.2 Å for some atom or 0.56 Å as a root mean square. A real crystal may well not switch by so long a route. Of five far references that were found, DFT was given only the nearest two."]}, "run_times": {"this_calculation": ["The learned potential PET-OMat, screening of polarisation-switching paths (10 atoms, 5 paths): 76 s on 4 vCPUs (AMD EPYC).", "r²SCAN+rVV10 relaxation, 6 runs (10 atoms): from 25 s (60 k-points, 7 steps) to 1.9 min (126 k-points, 13 steps) on 16 vCPUs, summing to 6.8 min.", "r²SCAN+rVV10 single point, 2 runs (10 atoms, 288 k-points): 14 to 35 s each on 16 vCPUs.", "r²SCAN+rVV10 relaxation, unconverged (10 atoms, 70 k-points, 30 steps): 1.9 min on 16 vCPUs (Intel Xeon).", "Together these used 2.6 vCPU-hours."]}}